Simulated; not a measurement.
{"material": "Hf(0001) on N-ended MoN(11−20) (δ-MoN structure)", "family": "metal films on ceramics with which they would react", "design": {"metal": "Hf(0001)", "substrate": "MoN(11-20):N"}, "interface": "Hf(0001) on N-ended MoN(11−20) (δ-MoN structure)", "metal_structure": "hcp", "model": "A clean film on a clean face, at 0 K. It is strained to a common cell with at least six of its atoms to a layer, and never to a smaller one or a multiple of that, even where the two lattices match, so it usually meets the face at many different sites. The work of adhesion is the work to part them, or twice the metal's surface energy if that is less. The contact angle follows from it by the Young–Dupré equation.", "method": "r²SCAN+rVV10 with PAW at 450 eV, in the DFT code. The learned potential PET-MAD searched for the face's reconstruction and the film's placing, and DFT relaxed the lowest that it found, with the ceramic's lower half held and the film's outer layers rigid. There is no dipole correction. Each material's crystal and surface energy, and an insulator's band edges, were calculated once beforehand, and aren't among this design's timed runs.", "check_against_measurements": {"summary": "This method failed its check. On 45 pairs that would react, changes in the work of adhesion were 1.3 J/m² from those of liquid drops, mostly read at second hand, where 0.45 was allowed and predicting none gives 0.94. Under half of the large changes had the right sign. The drops' works were divided by 0.78, for temperature. A real drop lies on the products of its reaction, while this film lies on the unreacted crystal. The angle was not scored, and the height and any barrier are unchecked.", "properties": {}}, "known_limit": "The work to part is the strained film's, while the metal's surface energy is the unstrained one. The contact angle, the cap on the work of adhesion and any interface energy therefore mix the two, and may be biased where the strain changes the film's area by over 5%, as it does in this cell. The size of that bias wasn't calculated.", "warnings": ["This face's ending names its highest atoms, or an ionic crystal's highest cation, which needn't make up its whole outer plane."], "work_of_adhesion_J_per_m2": 4.33, "work_to_part_J_per_m2": 5.02, "work_to_part_before_sides_relax_J_per_m2": 8.65, "work_to_part_by_PET_MAD_J_per_m2": 4.6, "given_back_as_sides_relax_J_per_m2": {"film": 0.66, "ceramic": 2.96}, "contact_angle_degrees": 0, "metal_surface_energy_J_per_m2": 2.17, "ceramic_surface_energy_mean_of_both_faces_J_per_m2": 2.89, "first_layer_above_highest_ceramic_atom_angstrom": 0.84, "first_layer_to_nearest_ceramic_atom": {"Hf–Mo": {"least_angstrom": 2.69, "mean_angstrom": 2.82, "film_atoms": 6, "film_atoms_near_the_least": 6, "near_means_within_angstrom": 0.35}, "Hf–N": {"least_angstrom": 2.08, "mean_angstrom": 2.13, "film_atoms": 6, "film_atoms_near_the_least": 6, "near_means_within_angstrom": 0.35}}, "in_the_top_angstrom_of_a_cell_of_the_bare_face": "2 N", "area_angstrom2": 55.8, "film_principal_strains": [0.0372, 0.0203], "angle_as_laid_between_film_shortest_in_plane_bond_and_face_shortest_repeat_degrees": 30.4, "k_mesh": [5, 3, 1], "crystals": ["MoN is indexed in P63mc, with a = 5.723 Å, c = 5.630 Å, as DFT relaxed it. It started from the Crystallography Open Database's entry 1532798, which PET-MAD relaxed first."], "structure_relaxed_by_PET_MAD": {"cell_angstrom": [[0.0, -5.63, 0.0], [9.913, 0.0, 0.0], [0.0, 0.0, 27.765]], "elements": ["Mo", "Mo", "N", "N", "N", "N", "Mo", "Mo", "Mo", "N", "N", "N", "Mo", "Mo", "N", "Mo", "Mo", "Mo", "N", "N", "N", "N", "Mo", "Mo", "N", "N", "N", "Mo", "Mo", "Mo", "Mo", "N", "Mo", "Mo", "N", "N", "N", "N", "Mo", "Mo", "N", "N", "Mo", "N", "Mo", "Mo", "Mo", "N", "Hf", "Hf", "Hf", "Hf", "Hf", "Hf", "Hf", "Hf", "Hf", "Hf", "Hf", "Hf", "Hf", "Hf", "Hf", "Hf", "Hf", "Hf", "Hf", "Hf", "Hf", "Hf", "Hf", "Hf"], "positions_angstrom": [[2.578, -3.551, 12.159], [7.78, -0.687, 12.141], [5.786, -1.607, 12.83], [3.755, -5.057, 13.414], [7.784, -4.914, 13.752], [2.842, -2.184, 13.8], [2.184, -0.654, 12.563], [7.199, -3.252, 12.573], [5.084, -2.77, 11.143], [3.337, -1.596, 11.137], [6.587, -4.491, 11.11], [0.856, -4.57, 12.923], [0.088, 0.238, 11.158], [9.789, -2.507, 11.481], [8.862, -2.202, 13.418], [4.682, -5.434, 11.522], [7.366, -2.797, 9.837], [2.567, -5.616, 9.856], [0.759, -1.379, 9.79], [9.132, -4.084, 9.761], [4.166, -4.228, 9.721], [5.785, -1.356, 9.682], [7.503, -5.621, 9.601], [2.41, -2.806, 9.601], [8.261, -1.539, 8.288], [1.652, -4.354, 8.288], [6.608, -4.176, 8.288], [0.136, -2.806, 8.288], [4.957, -0.02, 8.288], [4.957, -2.835, 8.288], [9.777, -5.621, 8.288], [3.305, -1.361, 8.288], [2.448, -2.816, 6.882], [7.464, -0.001, 6.88], [5.84, -1.372, 6.889], [4.072, -4.188, 6.888], [9.051, -4.133, 6.86], [0.861, -1.318, 6.861], [2.514, -5.617, 6.649], [7.398, -2.8, 6.65], [3.426, -1.473, 5.532], [1.543, -4.289, 5.5], [5.072, -2.859, 5.676], [6.487, -4.289, 5.532], [9.75, -0.094, 5.665], [0.164, -2.909, 5.664], [4.842, -0.044, 5.676], [8.369, -1.473, 5.5], [2.947, -6.128, 15.187], [0.994, -8.594, 14.438], [6.108, -5.932, 14.537], [4.62, -8.819, 14.18], [9.597, -5.885, 14.269], [7.898, -8.92, 15.22], [4.837, -7.071, 17.219], [2.856, -9.38, 17.223], [7.822, -6.572, 17.227], [5.863, -9.882, 17.204], [0.927, -7.046, 17.227], [9.802, -9.875, 17.186], [2.863, -5.986, 19.751], [1.211, -8.801, 19.751], [6.167, -5.986, 19.751], [4.515, -8.801, 19.751], [9.472, -5.986, 19.751], [7.819, -8.801, 19.751], [4.515, -6.924, 22.265], [2.863, -9.739, 22.265], [7.819, -6.924, 22.265], [6.167, -9.739, 22.265], [1.211, -6.924, 22.265], [9.472, -9.739, 22.265]]}, "structure_relaxed_by_DFT": {"cell_angstrom": [[0.0, -5.63, 0.0], [9.913, 0.0, 0.0], [0.0, 0.0, 27.765]], "elements": ["Mo", "Mo", "N", "N", "N", "N", "Mo", "Mo", "Mo", "N", "N", "N", "Mo", "Mo", "N", "Mo", "Mo", "Mo", "N", "N", "N", "N", "Mo", "Mo", "N", "N", "N", "Mo", "Mo", "Mo", "Mo", "N", "Mo", "Mo", "N", "N", "N", "N", "Mo", "Mo", "N", "N", "Mo", "N", "Mo", "Mo", "Mo", "N", "Hf", "Hf", "Hf", "Hf", "Hf", "Hf", "Hf", "Hf", "Hf", "Hf", "Hf", "Hf", "Hf", "Hf", "Hf", "Hf", "Hf", "Hf", "Hf", "Hf", "Hf", "Hf", "Hf", "Hf"], "positions_angstrom": [[2.694, -3.559, 12.172], [7.897, -0.669, 12.142], [5.828, -1.581, 12.828], [3.841, -5.041, 13.334], [7.793, -4.886, 13.688], [2.866, -2.165, 13.756], [2.195, -0.609, 12.46], [7.256, -3.2, 12.514], [5.148, -2.806, 11.157], [3.37, -1.614, 11.126], [6.569, -4.502, 11.112], [0.796, -4.382, 12.803], [0.083, 0.264, 11.142], [9.88, -2.617, 11.502], [8.928, -2.153, 13.39], [4.682, -5.523, 11.394], [7.382, -2.786, 9.832], [2.608, -5.624, 9.791], [0.772, -1.373, 9.811], [9.14, -4.05, 9.751], [4.174, -4.213, 9.713], [5.768, -1.328, 9.733], [7.503, -5.621, 9.601], [2.41, -2.806, 9.601], [8.261, -1.539, 8.288], [1.652, -4.354, 8.288], [6.608, -4.176, 8.288], [0.136, -2.806, 8.288], [4.957, -0.02, 8.288], [4.957, -2.835, 8.288], [9.777, -5.621, 8.288], [3.305, -1.361, 8.288], [2.448, -2.816, 6.882], [7.464, -0.001, 6.88], [5.84, -1.372, 6.889], [4.072, -4.188, 6.888], [9.051, -4.133, 6.86], [0.861, -1.318, 6.861], [2.514, -5.617, 6.649], [7.398, -2.8, 6.65], [3.426, -1.473, 5.532], [1.543, -4.289, 5.5], [5.072, -2.859, 5.676], [6.487, -4.289, 5.532], [9.75, -0.094, 5.665], [0.164, -2.909, 5.664], [4.842, -0.044, 5.676], [8.369, -1.473, 5.5], [2.939, -6.073, 15.059], [1.017, -8.537, 14.396], [6.113, -5.86, 14.482], [4.648, -8.76, 14.233], [9.617, -5.823, 14.309], [7.908, -8.832, 15.128], [4.766, -6.968, 17.18], [2.87, -9.391, 17.136], [7.836, -6.566, 17.153], [5.934, -9.783, 17.165], [0.99, -6.973, 17.194], [9.738, -9.79, 17.168], [2.885, -5.952, 19.664], [1.233, -8.767, 19.664], [6.189, -5.952, 19.664], [4.537, -8.767, 19.664], [9.494, -5.952, 19.664], [7.842, -8.767, 19.664], [4.537, -6.89, 22.178], [2.885, -9.705, 22.178], [7.842, -6.89, 22.178], [6.189, -9.705, 22.178], [1.233, -6.89, 22.178], [9.494, -9.705, 22.178]]}, "work_of_adhesion_is_capped": "The calculated work to part is larger than the metal's own work of cohesion, so the work of adhesion is the latter. The work to part is the interface's, and a margin of under about 0.1 J/m² doesn't settle which would break first.", "notes_on_the_results": {"warnings": ["By PET-MAD's energies of known phases, these two would react, by 0.92 eV an atom. This is their contact before any new phase has grown."]}, "run_times": ["search of a film's placings with PET-MAD (72 atoms): 77 s on 16 vCPUs (AMD EPYC).", "r²SCAN+rVV10 relaxation of a slab, 6 runs (24 to 72 atoms): 53 to 831 s each on 16 vCPUs (AMD EPYC, Intel Xeon)."]}